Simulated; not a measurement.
{"formula": "Y2RhIrAl", "space_group": "Imm2", "property": "optical response and colour of a metal", "method": {"name": "r²SCAN", "program": "dft", "known_error": "In our tests on 21 metals, its reflectance near 633 nm missed the measured one by 4 percentage points in the median, but by 19 to 28 in copper, TiN and AuAl₂, and in an earlier test by 38 in VN."}, "notes": ["The spectrum is that of independent particles, without local fields or spin–orbit coupling. The free electrons' damping isn't calculated, but taken as 0.1 eV. The transitions between bands are smeared by 0.1 eV, and their lifetimes, which would smooth peaks and dips, are left out.", "A reflectance is a flat surface's at normal incidence, and the colour is that of its mirror reflection in daylight. They and ε are means over polarisations. The film is free-standing and has that mean ε, and the sunlight is AM1.5G. The sphere is far smaller than the wavelength, and a value for a range is a mean over photon energy. The dip is the lowest clear local minimum from 390 to 750 nm, and its place is only rough.", "The lowest plasmon is taken as the first energy at which ε₁ rises through zero with an ε₂ under 2, or under 5 if that zero is sharp. The strongest peak of energy loss can lie far higher. Over 8 eV ε₁ often grazes zero, so the plasmon can be many eV wide, and another zero could have counted. Its energy hasn't been tested against measurement."], "values": {"unscreened_plasma_energy_of_free_electrons_eV": 3.56, "least_unscreened_plasma_energy_over_polarisations_eV": 2.44, "polarisation_of_plasmon_and_onset": "along a", "lowest_plasmon_eV": 13.07, "interband_onset_eV": null, "reflectance_percent": {"450 nm": 44, "550 nm": 44, "633 nm": 51, "650 nm": 52}, "permittivity_at_633_nm": {"ε1": 1.5, "ε2": 13}, "dip_in_reflectance": {"wavelength_nm": 490, "reflectance_percent": 43}, "interband_ε2": {"0.5 eV": 64, "0.75 eV": 47, "1 eV": 28, "1.25 eV": 20, "1.5 eV": 17, "2 eV": 13, "3 eV": 16, "5 eV": 7.1}, "colour_CIELAB": {"L*": 73, "a*": 5, "b*": 1, "C*": 5}, "sunlight_absorbed_by_an_opaque_piece_percent": 45, "daylight_through_a_10_nm_film_percent": 33, "width_of_hyperbolic_range_eV": 0.0, "absorption_of_a_small_sphere_in_water_um2_per_um3": {"400 to 700 nm": 15, "700 to 1350 nm": 5.9}, "mean_interband_ε2_from_800_to_2500_nm": 33}, "structure": {"cell": {"a": 4.077, "b": 8.465, "c": 5.833}, "sites": [["Y", "4d", 0, 0.3019, 0], ["Rh", "2a", 0, 0, 0.2526], ["Ir", "2a", 0, 0, 0.7408], ["Al", "2b", 0, 0.5, 0.4956]], "relaxed_in": "r²SCAN", "starting_structure": "a calculated one from the Open Quantum Materials Database"}, "ground_state": {"method": "r²SCAN", "program": "dft", "energy_above_hull_meV_per_atom": 0, "magnetic_order": "none"}, "notes_on_the_results": {"notes": ["The free electrons' plasma energy is 3.56 eV (4.9 along a, 2.8 along b and 2.4 along c). The plasmon is given for light polarised along a, where the crystal conducts best. That polarisation's ε₁ first rises through zero at 2.44 eV, but with an ε₂ of 8.8 that is too damped to count as a plasmon. The lowest zero that is sharp, or has little loss, is the plasmon at 13.07 eV.", "Up to 8 eV, the mean ε₂ of the transitions between bands has a local peak of 16 at 3.1 eV. For light polarised along a, the ε₂ of the transitions between bands is already over 1 at 0.3 eV, the lowest energy that is looked at, so no onset is given. A clear window, in which it stays under 1 just above the plasmon, is looked for only where the plasmon lies under 5 eV.", "At 633 nm, by axis, ε is −8.9 + 9.7i along a, 3.1 + 11i along b and 10 + 19i along c. Depending on the polarisation, it reflects 66% along a, 40% along b and 48% along c, a contrast of 26 points.", "The absorption of a small sphere of it in water has no strong, clear peak between 0.5 and 5 eV, but rises to 64 μm² per μm³ by 5 eV. The sphere's plasmon needs ε₁ near −3.5 and a small ε₂.", "From 0.44 eV to 2.44 eV, ε₁ is negative for one polarisation and positive for another, and that is the widest of several such stretches. But to count as hyperbolic it has to be larger in size than ε₂ in both, and no such range is 0.05 eV wide. Within that stretch it comes nearest at 1.32 eV, where ε is −25 + 23i along a, −3.7 + 18i along b and 13 + 16i along c."]}, "run_times": {"this_property": ["r²SCAN single point with independent-particle optics (5 atoms, 576 k-points, 288-point k-mesh for the optics, 81 bands, k·p interpolation between the k-points): 62 s on 4 vCPUs (AMD EPYC)."]}}